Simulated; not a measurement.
{"formula": "Sr2Rh4AgSb3", "space_group": "P-4m2", "property": "Bader charges", "method": {"name": "r²SCAN, with Bader's analysis of the density", "program": "our DFT code", "known_error": "In our tests on over 100 crystals, our DFT code's and VASP's mean charges of an element differed by 0.01 e in the median, and by about 0.3 e at most, in perchlorates, where our DFT code's match a calculation with all the electrons."}, "notes": ["Sites are numbered by element in the order of the structure's list, and are given only where an element's atoms differ by 0.05 e or more.", "A Bader charge is not an oxidation state: in a salt it's usually smaller, and in an alloy it also counts how the atoms share the space.", "Our own script averages the atoms' charges, and gives any maximum of the density on a bond between two like atoms of a non-metal or metalloid to those atoms.", "Electrons between the atoms, as in an electride, count as an atom's unless the density has a maximum there.", "The values leave out spin–orbit coupling."], "structure": {"cell": {"a": 4.439, "c": 10.933}, "sites": [["Sr", "2g", 0, 0.5, 0.2572], ["Rh", "1a", 0, 0, 0], ["Rh", "1b", 0.5, 0.5, 0], ["Rh", "2g", 0, 0.5, 0.6351], ["Ag", "1c", 0.5, 0.5, 0.5], ["Sb", "1d", 0, 0, 0.5], ["Sb", "2g", 0, 0.5, 0.8696]], "relaxed_in": "r²SCAN", "starting_structure": "a calculated one from the Alexandria database"}, "values": {"mean_charges_e": {"Sr": 1.42, "Rh": -0.69, "Ag": -0.14, "Sb": 0.03}, "charges_of_unlike_sites_e": {"Rh1": -0.58, "Rh2": -0.58, "Rh3": -0.81, "Sb1": -0.01, "Sb2": 0.04}, "mean_basin_volumes_Å3": {"Sr": 18.4, "Rh": 22.0, "Ag": 19.3, "Sb": 23.8}}, "ground_state": {"method": "r²SCAN", "program": "our DFT code", "energy_above_hull_meV_per_atom": 7, "magnetic_order": "none"}, "run_times": {"this_property": ["Our DFT code, r²SCAN single point with Bader charges (10 atoms, 384 k-points): 45 s on 4 vCPUs (AMD EPYC)."]}}